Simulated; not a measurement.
{"formula": "BaSeS", "space_group": "Cccm", "property": "refractive index and optical absorption", "method": {"name": "r²SCAN+rVV10 by independent particles, moved to HSE06's gap, without excitons, local fields, phonons or spin–orbit coupling", "program": "dft", "known_error": "In our tests on 54 crystals with direct gaps over 1.2 eV, it missed the refractive index measured below the gap by 3% on average, while Abbe numbers were about a quarter too high, and absorption near the edge was often only half the measured."}, "notes": ["Local fields, which are strong in a molecule or a molecular ion, would lower the index most along its bonds, and can halve the birefringence.", "The onsets share the error of HSE06's gap. In our tests on 150 semiconductors to which it gave 1 to 4 eV, HSE06 missed the measured gap by 0.3 eV on average, and was up to about 1 eV too narrow in ionic ones.", "Coordinates of k are in the reciprocal axes of the conventional cell."], "caution": "Some of these results are doubtful; see the notes after them.", "values": {"refractive_index_at_long_wavelengths": 2.8, "electronic_permittivity": 8.42, "refractive_index_at_589_nm": 4.14, "refractive_index_at_589_nm_by_polarisation": {"along a": 2.84, "along b": 7.37, "along c": 2.23}, "birefringence_at_long_wavelengths": 1.717, "birefringence_at_589_nm": 5.14, "abbe_number": null, "onset_of_direct_absorption_at_1_per_μm_eV": 2.05, "onset_above_band_gap_eV": 0.49, "onset_of_direct_absorption_at_10_per_μm_eV": 2.11, "direct_absorption_at_589_nm_per_μm": 9.8, "efficiency_of_an_ideal_solar_cell_0.5_μm_thick_by_direct_absorption_percent": 15.6}, "structure": {"cell": {"a": 4.678, "b": 27.133, "c": 8.661}, "sites": [["Ba", "4a", 0, 0, 0.25], ["Ba", "8h", 0, 0.3335, 0.25], ["Se", "4e", 0.25, 0.25, 0], ["Se", "8l", 0.2468, 0.4132, 0], ["S", "4d", 0, 0.5, 0], ["S", "8l", 0.0069, 0.8333, 0]], "relaxed_in": "r²SCAN+rVV10", "starting_structure": "a calculated one from the Alexandria database"}, "ground_state": {"method": "r²SCAN+rVV10", "program": "dft", "energy_above_hull_meV_per_atom": 91, "magnetic_order": "none"}, "notes_on_the_results": {"notes": ["Every transition is moved up by 0.63 eV, which makes the least direct gap 1.89 eV, as in HSE06. The band gap in HSE06 is 1.56 eV, and without phonons nothing is absorbed between the two.", "The transition across r²SCAN+rVV10's least direct gap, at a point near k = (0, 0.89, 0), is forbidden or nearly so: its Kane energy 2|p|²/m is under 0.01 eV. The first transition at that point whose mean Kane energy is 1 eV or more lies 0.44 eV higher.", "Some polarisation reaches 1 per μm at 2.04 eV, and at 2.34 eV all of them do, a spread of 0.30 eV. By axis, it is first reached at 2.20 eV along a, 2.04 eV along b and 2.34 eV along c.", "Up to 9 eV, the mean ε₂, smoothed by 0.1 eV, has peaks of 23 at 2.8 eV and 6.4 at 6.4 eV.", "Light of 589 nm lies above the direct gap, so the index there is the real part of a complex one, which we haven't tested and which can change fast with the wavelength. The mean index rises by 0.8032 from 656 to 486 nm, for an Abbe number of 3.9, which doesn't count, since the crystal absorbs at or near those wavelengths.", "The mean indices, the absorption, its onsets and the efficiency are from n and k averaged over the three principal polarisations, whose permittivities are the eigenvalues of the complex tensor. The electronic permittivity is the mean of those eigenvalues in the static limit, and so needn't be the mean index squared. At 589 nm the three polarisations have indices of 2.23, 2.84 and 7.37, and coefficients 4πk/λ of 0.06, 0.43 and 29 per μm. Where the polarisations differ much, a real film or powder can be far from their mean, depending on its grains' size and orientation.", "Sunlight (AM1.5G) offers 27.0 mA/cm² above the band gap of 1.56 eV, of which a film 500 nm thick on a mirror, with no reflection at its front, absorbs 13.6 by direct transitions. With only the radiative loss of a perfect absorber with that gap, a film's efficiency would be 15.6%. With so indirect a gap a real film also absorbs with a phonon's help, as silicon does, and could be far more efficient.", "The remaining notes are on the crystal's structure and ground state.", "At its size, the gap in r²SCAN+rVV10 is typically 20 to 40% too narrow, by our tests, and can be under half the real one."]}, "run_times": {"this_property": ["HSE06 single point with band energies (18 atoms, 36 k-points, bands at 5 k-points): 33 s on 32 vCPUs (AMD EPYC).", "r²SCAN+rVV10 single point with independent-particle optics (18 atoms, 36 k-points, 222 bands, k·p interpolation between the k-points): 2.2 min on 4 vCPUs (AMD EPYC).", "r²SCAN+rVV10 single point with independent-particle optics (18 atoms, 36 k-points, 1 k-point for the optics, 59 empty bands): 54 s on 4 vCPUs (AMD EPYC).", "Together these used 30 vCPU-minutes."]}}